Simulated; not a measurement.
{"formula": "Ru2AlSi", "space_group": "P4/mmm", "property": "Bader charges", "method": {"name": "r²SCAN, with Bader's analysis of the density", "program": "our DFT code", "known_error": "In our tests on over 100 crystals, our DFT code's and VASP's mean charges of an element differed by 0.01 e in the median, and by about 0.3 e at most, in perchlorates, where our DFT code's match a calculation with all the electrons."}, "notes": ["A Bader charge is not an oxidation state: in a salt it's usually smaller, and in an alloy it also counts how the atoms share the space.", "Our own script averages the atoms' charges, and gives any maximum of the density on a bond between two like atoms of a non-metal or metalloid to those atoms.", "Electrons between the atoms, as in an electride, count as an atom's unless the density has a maximum there."], "values": {"mean_charges_e": {"Ru": -1.41, "Al": 2.21, "Si": 0.6}, "mean_basin_volumes_Å3": {"Ru": 17.9, "Al": 4.3, "Si": 10.5}}, "structure": {"cell": {"a": 4.15, "c": 2.938}, "sites": [["Ru", "2e", 0, 0.5, 0.5], ["Al", "1a", 0, 0, 0], ["Si", "1c", 0.5, 0.5, 0]], "relaxed_in": "r²SCAN", "starting_structure": "a calculated one from the Open Quantum Materials Database"}, "ground_state": {"method": "r²SCAN", "program": "our DFT code", "energy_above_hull_meV_per_atom": 12, "magnetic_order": "none"}, "notes_on_the_results": {"notes": ["The remaining notes are on the crystal's structure and ground state.", "The crystal lies 12 meV per atom above another structure of this formula, one from OQMD in space group P4/mmm too but with its atoms arranged differently."]}, "run_times": {"this_property": ["Our DFT code, r²SCAN single point with Bader charges (4 atoms, 4,096 k-points): 27 s on 4 vCPUs (Intel Xeon)."]}}